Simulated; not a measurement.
{"formula": "K2SeBr6", "space_group": "Fm-3m", "property": "band gap under pressure", "method": {"name": "r²SCAN+rVV10, from cells of slightly less and more volume with the shape and atoms relaxed, at 0 K", "program": "dft", "known_error": "In our tests of r²SCAN on nine mostly stiff crystals without moments, the gap's dE/d ln V was on average 1.0 eV from the measured one and its dE/dP 7 meV per GPa, though a soft crystal's error per GPa can be many times that."}, "notes": ["The remaining notes are on the crystal's structure and ground state.", "A real form can lie above another if it is made at high pressure or temperature. DFT can also misrank two forms, as r²SCAN puts rutile above anatase, and hcp Co above bcc.", "The gap of a halide in r²SCAN+rVV10 is typically 25 to 35% too narrow, by our tests."], "structure": {"cell": {"a": 10.357}, "sites": [["K", "8c", 0.25, 0.25, 0.25], ["Se", "4a", 0, 0, 0], ["Br", "24e", 0.2482, 0, 0]], "relaxed_in": "r²SCAN+rVV10", "starting_structure": "a measured one from the Crystallography Open Database"}, "values": {"gap_slope_with_pressure_meV_per_GPa": -99.4, "gap_slope_with_log_volume_eV": 1.87, "least_direct_gap_slope_with_log_volume_eV": 1.1, "hydrostatic_bulk_modulus_GPa": 18.8}, "measured": ["The measured bulk modulus is 16.7 GPa, by Brillouin scattering and ultrasound (quoted by Naceur et al., Scientific Reports, 2022).", "Crystals usually soften as they warm, so a modulus that is measured at room temperature tends to lie below the true one at 0 K.", "Measured: bulk modulus 16.7 GPa (Brillouin scattering / ultrasonics)."], "ground_state": {"method": "r²SCAN+rVV10", "program": "dft", "energy_above_hull_meV_per_atom": 8, "band_gap_eV": 1.77, "magnetic_order": "none"}, "notes_on_the_results": {"notes": ["With 2% less and more volume (steps of 0.02 in ln V), and the shape and atoms relaxed, the pressure changes by +0.40 and −0.35 GPa, which is a bulk modulus of 18.8 GPa.", "The r²SCAN+rVV10 gap changes by −39 meV when squeezed and by +36 meV when stretched, so dE/d ln V is 1.87 eV and dE/dP is −99.4 meV per GPa.", "The least direct gap changes by −23 meV when squeezed and by +21 meV when stretched, so its dE/d ln V is 1.10 eV and its dE/dP is −58.8 meV per GPa.", "The remaining notes are on the crystal's structure and ground state.", "The crystal lies 8 meV per atom above another structure of this formula, one built by analogy with a form of K₂TeBr₆, in space group P2_1/c."]}, "run_times": {"this_property": ["r²SCAN+rVV10 relaxation in a fixed cell, 3 runs (9 atoms, 5×5×5 k-mesh): from 7 s (2 steps) to 17 s (3 steps) on 4 vCPUs (AMD EPYC), summing to 40 s.", "r²SCAN+rVV10 single point with band energies, 3 runs (9 atoms, bands at 9 k-points): from 7 s to 8 s (both of those: 4×4×4 k-mesh) on 4 vCPUs (AMD EPYC), summing to 22 s.", "Together these used 4.1 vCPU-minutes."]}}